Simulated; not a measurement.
{"formula": "Ba4Mn3ScO12", "space_group": "R-3m", "property": "surface energy and work function", "of": {"face": "(0 0 0 1)", "terminations": ["3 O, with Ba at 0.16 Å and Mn at 1.21 Å beneath it as cut", "Mn, with Ba at 0.79 Å beneath it as cut"]}, "method": {"name": "r²SCAN on a slab", "program": "dft", "known_error": "In our r²SCAN tests on four faces of Fe and Ni, work functions were 0.25 to 1.0 eV too low, and Fe's mean surface energy matched measurement; other magnets' are untested."}, "notes": ["The surface stress is rough: in our test on one face of a metal, it went from 0.8 to 1.9 N/m with the mesh and the thickness.", "The moments are sizes, for each element's outermost atoms, however deep those lie. Each is within a sphere whose radius is about 0.4 of its atom's shortest bond, so a change in that bond at the face changes the value by that alone.", "The cut breaks 21.1 Ba–O (2.79 to 2.98 Å) and 10.6 Mn–O (1.96 to 1.97 Å) bonds per nm², for the two new faces together.", "The slab's two sides differ, so its energy and stress are their means, and any pair of numbers is in the order of the terminations.", "The slab's atoms weren't shaken in DFT, so any distortion that orders the orbitals at the face may have been missed. In our tests with a U on six faces whose ions have a choice of orbitals, shaking lowered two surface energies, by 12 and 23%.", "The slab is bare and stoichiometric. A learned potential (PET-OMat) chose its cut and starting positions, from which r²SCAN relaxed it, with its middle held. A reconstruction may have been missed, and no other thickness was tried.", "The remaining notes are on the crystal's structure and ground state.", "Without a U, r²SCAN can turn an insulating oxide or halide with moments into a metal.", "r²SCAN can give a metal moments that are too large, or that the real one lacks, and can choose the wrong order."], "caution": "Some of these results are doubtful; see the notes after them.", "values": {"mean_surface_energy_J_per_m2": 1.43, "work_function_eV": [4.64, 3.79], "mean_tensile_surface_stress_averaged_over_directions_N_per_m": -0.9, "outer_atoms_move_out_from_slab_middle_A": [{"O": {"least": -0.27, "greatest": -0.14}}, {"Mn": -0.38}], "moment_within_spheres_of_topmost_atoms_μB": [{"Mn": 0.89}, {"Mn": 1.73}], "their_moment_within_spheres_in_the_crystal_μB": [{"Mn": 2.41}, {"Mn": 2.17}]}, "structure": {"cell": {"a": 5.725, "c": 27.858}, "sites": [["Ba", "6c", 0, 0, 0.2144], ["Ba", "6c", 0, 0, 0.3708], ["Mn", "3a", 0, 0, 0], ["Mn", "6c", 0, 0, 0.0905], ["Sc", "3b", 0, 0, 0.5], ["O", "18h", 0.1466, 0.8534, 0.9567], ["O", "18h", 0.1585, 0.8415, 0.1244]], "relaxed_in": "r²SCAN", "starting_structure": "a guess, made by putting other elements into another crystal's structure, and relaxing or resizing it with learned potentials", "slab": {"atoms": 80, "thickness_A": 18.6, "surface_cell": {"a": 5.73, "b": 9.9, "gamma": 90.0}}}, "ground_state": {"method": "r²SCAN", "program": "dft", "energy_above_hull_meV_per_atom": 6, "magnetic_order": "antiferromagnetic"}, "notes_on_the_results": {"notes": ["The slab was started in the crystal's magnetic order, and no other was tried at the face. Some Mn atoms near a face lost over 1.5 μB. That may be real, but the run may also have settled in a higher state, which would make its values false.", "In r²SCAN+U (U = 1.7 eV on Mn) the crystal is a metal. Here it's relaxed and cut without the U, which our slabs keep only for closed shells, or for magnets with a clear gap. The slab's d or f electrons may still have settled in other orbitals than the crystal's, which isn't checked directly.", "Another cut of this face gives 1.33 J/m².", "The remaining notes are on the crystal's structure and ground state.", "In its magnetic order, a distortion strains the crystal by up to 0.7% and shifts atoms by up to 0.02 Å, which is averaged out in the structure that is given.", "The ground state's Fermi level lies about 0.1 eV below a gap of about 2.1 eV, with 2 holes between them for every 40 atoms. A functional without exact exchange, or a high symmetry, can spread out a carrier that the real crystal traps."]}, "run_times": {"this_property": ["The learned potential PET-OMat, first guess at the structure, which DFT may not use (40 atoms): 12 s on 4 vCPUs (Intel Xeon).", "The learned potential PET-OMat, screening and relaxations of candidate slabs, 6 runs: from 10 s (at most 96 atoms) to 7.7 min (at most 166 atoms, 7 faces) on 16 vCPUs, summing to 16 min.", "r²SCAN relaxation in a fixed cell, 6 runs (spin-polarised, cell with vacuum): from 10 min (80 atoms, 28 k-points, 6 steps) to 39 min (120 atoms, 16 k-points, 10 steps) on 16 vCPUs (Intel Xeon), summing to 1.8 h.", "r²SCAN single point, 9 runs (spin-polarised): from 2.3 min (40 atoms, 420 k-points) to 21 min (120 atoms, 30 k-points, cell with vacuum) on 16 vCPUs (Intel Xeon), summing to 1.7 h.", "r²SCAN single point with band energies, 2 runs (120 atoms, 30 k-points, bands at 14 k-points, spin-polarised, cell with vacuum): 21 to 25 min each on 16 vCPUs (Intel Xeon).", "Together these used 73 vCPU-hours.", "These runs were for 6 cuts of its faces together."]}}